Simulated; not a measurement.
{"formula": "Tl2AgNp2Se6", "space_group": "P-1", "property": "orbital make-up of the electronic states", "method": {"name": "r²SCAN+rVV10, with Löwdin's projections of the states", "program": "our DFT code", "known_error": "In our tests on 61 crystals, our DFT code and VASP agreed within 0.05 eV on a centre and 1 point on a share nine times in ten, but another choice of orbitals often changes a share by 10 to 60% of itself, and typically moves a centre by 0.1 eV, or by 0.3 for an early metal's d and 0.7 for a metal's p."}, "notes": ["Our DFT code projects the states on free atoms' orbitals, made orthogonal by Löwdin's method, and our own script averages over energy, so counts and shares are approximate.", "A shell's centre is the mean energy of the middle 80% of its filled states, over all its element's atoms, and its marks are the means around their 10% and 90% points. Its count includes its share of the bonds, so a formally empty shell has one too.", "Energies are from the Fermi level, and states are counted down to −12 eV, or −17 for Tl 6s, Tl 6p, Np 6d and Se 4p. A shell may have gaps between its marks, so its centre is a mean and needn't be a level. Weight in a distant band can pull a mark far out, and the centre too.", "In reality the 5f states of Np are much changed by spin–orbit coupling and by correlation, which are left out, so their figures are only a rough guide.", "Densities of states are of both spins, and are converged to about 5%, except beside narrow peaks and in dips. Those at the Fermi level are averaged over about 0.1 eV, so beside a steep edge they take in its tail.", "The rest of the states lies in shells that aren't named, such as most elements' outer s, or in no orbital, as between the atoms. Most metals' empty p shells aren't projected on, so their neighbours' counts and shares take in part of that weight.", "The d shell of Np is wide enough to take in part of the neighbours' states, so its weight in the filled states and at the Fermi level can be too high.", "These states are calculated without spin–orbit coupling, which would split Se 4p and Tl 6p.", "The remaining notes are on the crystal's structure and ground state.", "A partly filled 5f shell has several states in r²SCAN, and a calculation can end in one that is up to 0.1 eV per atom above the lowest, with another gap and another ranking of the magnetic orders. An order of the 5f electrons can distort a crystal far more here than it really does: in our tests it strained a cubic one by 3.5%.", "The ground state's moments on neptunium are the spins alone, without the orbital moments that spin–orbit coupling brings. The real moments on neptunium, and their order, may be quite different, or they may vanish.", "r²SCAN+rVV10 can give a metal moments that are too large, or that the real one lacks, and can choose the wrong order."], "caution": "The crystal's structure or ground state is in some doubt; see the notes after the results.", "structure": {"cell": {"a": 6.965, "b": 6.995, "c": 7.977, "alpha": 73.21, "beta": 80.91, "gamma": 62}, "sites": [["Tl", "2i", 0.3275, 0.8373, 0.4964], ["Ag", "1a", 0, 0, 0], ["Np", "2i", 0.3342, 0.332, 0.001], ["Se", "2i", 0.0105, 0.7348, 0.8048], ["Se", "2i", 0.3379, 0.0646, 0.7948], ["Se", "2i", 0.3568, 0.564, 0.2251]], "relaxed_in": "r²SCAN+rVV10", "starting_structure": "a calculated one from the Alexandria database"}, "values": {"filled_shells": {"Tl 6s": {"electrons_per_atom": 1.9, "centre_eV": -4.32, "lower_mark_eV": -5.7, "upper_mark_eV": -0.8}, "Tl 6p": {"electrons_per_atom": 1.0, "centre_eV": null, "lower_mark_eV": null, "upper_mark_eV": -1.1}, "Ag 4d": {"electrons_per_atom": 9.7, "centre_eV": -3.75, "lower_mark_eV": -4.3, "upper_mark_eV": -2.2}, "Np 6d": {"electrons_per_atom": 2.3, "centre_eV": null, "lower_mark_eV": null, "upper_mark_eV": -1.2}, "Np 5f": {"electrons_per_atom": 3.9, "centre_eV": -0.99, "lower_mark_eV": -1.9, "upper_mark_eV": -0.4}, "Se 4p": {"electrons_per_atom": 4.4, "centre_eV": -2.14, "lower_mark_eV": -4.1, "upper_mark_eV": -0.7}}, "states_at_the_fermi_level_per_eV_per_atom": 0.62, "mean_states_per_eV_per_atom_in_ranges_from_the_fermi_level": {"−1.5 to 0 eV": 1.03, "−0.3 to 0 eV": 0.54, "0 to 0.3 eV": 0.3, "0 to 1.5 eV": 0.55}, "shares_at_the_fermi_level_percent": {"Se 4p": 55, "Np 5f": 17, "Ag 4d": 12, "Tl 6s": 6, "Np 6d": 5, "Tl 6p": 3, "the rest": 3}, "states_at_the_fermi_level_per_eV_per_atom_of_its_element": {"Tl 6s": 0.19, "Tl 6p": 0.094, "Ag 4d": 0.8, "Np 6d": 0.16, "Np 5f": 0.58, "Se 4p": 0.63}}, "ground_state": {"method": "r²SCAN+rVV10", "program": "our DFT code", "energy_above_hull_meV_per_atom": 94, "magnetic_order": "antiferromagnetic"}, "notes_on_the_results": {"notes": ["Part of Tl 6p lies far down, among the s bands, which pull its lower mark down to −12.3 eV, and can pull its centre too, which comes out at −4.20 eV, so neither is given as a value.", "Part of Np 6d lies far down, among the s bands, which pull its lower mark down to −12.4 eV, and can pull its centre too, which comes out at −3.86 eV, so neither is given as a value.", "Within 1.5 eV of the Fermi level the density of states, per eV and atom and averaged over about 0.1 eV, is highest (2.03) at +1.05 eV. It stays above half of that from +0.93 to +1.33 eV. Unaveraged, it is under 0.002, as in a gap or a very light band, from about +0.17 to +0.92 eV.", "The remaining notes are on the crystal's structure and ground state.", "The crystal's relaxation began in space group C2/m with 11 atoms in the primitive cell, and didn't keep that symmetry.", "The pattern of the opposed spins is in doubt, since the order that was lowest in rougher runs seems to lack a change of structure by which the ground state gained.", "Against the structure on which the magnetic orders were first compared, the lowest one's relaxation strains the crystal by up to 3.0% and shifts atoms by up to 0.15 Å.", "The ground state's Fermi level lies about 0.2 eV below a gap of about 0.8 eV, with 1 hole between them for every 11 atoms. r²SCAN puts the filled 5f levels of neptunium too high and the empty ones too low, which can close a gap."]}, "run_times": {"this_property": ["Our DFT code, r²SCAN+rVV10 single point with density of states (22 atoms, 75 k-points, 540-point k-mesh for the density of states, spin-polarised): 49 min on 16 vCPUs (Intel Xeon)."]}}